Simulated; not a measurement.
{"formula": "TlH8Te2", "space_group": "C2/m", "property": "relaxed structure and formation energy", "method": {"name": "r²SCAN+rVV10", "program": "our DFT code", "known_error": "On layered crystals in our tests, it missed measured formation enthalpies by 0.08 eV per atom and volumes by 1.9% on average. Its competing phases and elements may have used any of our builds. Put on one zero, their energies agreed within 0.13 meV per atom in nine of ten, but about one magnetic run in fifty ended in another state."}, "notes": ["A learned potential took the relaxation's first steps, and DFT finished it. No distortion of lower symmetry was looked for, except any that an order of spins or orbitals brings, so the crystal may be unstable against one.", "The values with spin–orbit coupling rest on a further run, with no atom moved. All the others leave it out. In our tests on six compounds, our DFT code and VASP differed by 0.01 eV per atom on average in the coupling's effect on the formation energy.", "The hull is built from a list of measured and predicted phases of these elements, in the same method. Most of those were relaxed by a learned potential and then loosely by DFT, which in a few left the potential's cell as it was.", "Without spin–orbit coupling, which lowers free atoms of Tl, Pb, Bi and Po, the cohesive energy is too high.", "The states at the Fermi level are averaged over about 0.1 eV.", "The formation energy leaves out zero-point energy, which matters with so much hydrogen.", "A label such as H1 counts that element's sites, in the structure's order.", "The formation energy is relative to hcp Tl, H₂ molecules and trigonal Te.", "Our list of phases has no other structure of this formula, so none was compared."], "values": {"formation_energy_eV_per_atom": 0.038, "energy_above_hull_meV_per_atom": 92, "cohesive_energy_eV_per_atom": 2.33, "band_gap_eV": 0.0, "states_at_fermi_level_per_eV_per_atom": 0.18, "unenhanced_sommerfeld_coefficient_mJ_per_K2_per_mol_of_atoms": 0.42, "density_g_per_cm3": 3.76, "volume_Å3_per_atom": 18.77, "magnetic_order": "none", "formation_energy_with_spin_orbit_eV_per_atom": 0.049, "band_gap_with_spin_orbit_eV": 0.0, "states_at_fermi_level_with_spin_orbit_per_eV_per_atom": 0.18, "dimensions_of_bonding": 2, "is_polar": false, "nearest_neighbours_Å": {"H–H": 0.75, "Te–Te": 2.87, "Tl–H": 3.03}, "neighbours": {"Tl": "6 H (2 at 3.03, 2 at 3.27 and 2 at 3.47 Å) and 6 Te (2 at 3.44 and 4 at 3.67 Å)", "H1": "1 H at 0.75 Å and 1 Tl at 3.47 Å", "H2": "1 H at 0.75 Å", "H3": "1 H at 0.75 Å and 1 Tl at 3.03 Å", "H4": "1 H at 0.75 Å", "Te": "2 Te at 2.87 Å (131° apart) and 3 Tl (1 at 3.44 and 2 at 3.67 Å)"}, "lowest_mixture_of_other_formulas": [{"formula": "H2", "space_group": "I4/mmm", "share_of_atoms": 0.727, "formation_energy_eV_per_atom": -0.004, "structure_is_from": "the Materials Project"}, {"formula": "Tl2Te3", "space_group": "C2/c", "share_of_atoms": 0.227, "formation_energy_eV_per_atom": -0.224, "structure_is_from": "the Materials Project"}, {"formula": "Te", "share_of_atoms": 0.045}], "energy_above_that_mixture_meV_per_atom": 92}, "structure": {"cell": {"a": 11.933, "b": 5.229, "c": 7.218, "beta": 113.54}, "sites": [["Tl", "2a", 0, 0, 0], ["H", "4i", 0.0309, 0, 0.5426], ["H", "4i", 0.2128, 0, 0.4594], ["H", "4i", 0.2351, 0, 0.3761], ["H", "4i", 0.4767, 0, 0.447], ["Te", "4i", 0.2719, 0, 0.9397]], "relaxed_in": "r²SCAN+rVV10", "before_relaxation": {"source": "a calculated one from the Alexandria database", "space_group": "P-1", "cell": {"a": 5.156, "b": 6.16, "c": 7.161, "alpha": 67.87, "beta": 87.96, "gamma": 87.7}, "sites": [["Tl", "1a", 0, 0, 0], ["H", "2i", 0.0321, 0.9492, 0.5413], ["H", "2i", 0.2368, 0.6342, 0.4405], ["H", "2i", 0.2627, 0.6026, 0.3493], ["H", "2i", 0.483, 0.9483, 0.5471], ["Te", "2i", 0.2554, 0.5341, 0.905]]}}, "notes_on_the_results": {"notes": ["The crystal's relaxation began in space group P-1 with 11 atoms in the primitive cell, and ended within 0.03 Å of the higher symmetry of space group C2/m.", "Through its 6 H and 6 Te, Tl shares edges with 6 Tl.", "The strongest bonds, judged by their lengths, form layers and separate H₂ groups, and the shortest contact between those is H–H at 2.47 Å.", "Without a learned potential's first steps, DFT ends in a similar structure, which isn't clearly lower.", "No moments survive from a start with parallel spins."]}, "run_times": {"relaxation_and_ground_state": ["The learned potential PET-MAD, first guess at the structure, which DFT may not use (11 atoms): 27 s on 4 vCPUs (AMD EPYC).", "Our DFT code, r²SCAN+rVV10 single point, 6 runs (11 atoms): from 3 s (60 k-points, spin-polarised) to 15 s (192 k-points, spin-polarised, light settings) on 16 vCPUs, summing to 44 s.", "Our DFT code, r²SCAN+rVV10 relaxation, 9 runs (11 atoms): from 5 s (72 k-points, 2 steps) to 53 s (216 k-points, 23 steps) on 16 vCPUs (Intel Xeon), summing to 5.5 min.", "Our DFT code, r²SCAN+rVV10 single point with band energies (11 atoms, 240 k-points, bands at 584 k-points): 7 s on 16 vCPUs (AMD EPYC).", "Our DFT code, r²SCAN+rVV10 single point with density of states (11 atoms, 120 k-points, 960-point k-mesh for the density of states): 5 s on 16 vCPUs (AMD EPYC).", "Our DFT code, r²SCAN+rVV10+SOC single point with density of states (11 atoms, 120 k-points, 960-point k-mesh for the density of states): 15 s on 16 vCPUs (AMD EPYC).", "Together these used 1.8 vCPU-hours."]}}